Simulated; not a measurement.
{"formula": "CaLaCuTeS2", "space_group": "Cmcm", "property": "effective masses", "method": {"name": "r²SCAN+rVV10 without spin–orbit coupling or phonons, as the bare bands' conductivity masses, averaged over each edge's carriers at 300 K", "program": "The DFT code and BoltzTraP2 26.3.1", "known_error": "In our tests against HSE06 with spin–orbit coupling, r²SCAN's mean masses were 8% off for the electrons of 12 semiconductors and 13% off for the holes of nine, which were mostly too light."}, "notes": ["A carrier's mass is the harmonic mean over directions.", "The distance to the next band is the least at one k-point, among the states within 0.1 eV of the edge.", "Spin–orbit coupling on its heavy atoms can change the masses markedly.", "Coordinates of k are in the reciprocal axes of the conventional cell.", "The remaining notes are on the crystal's structure and ground state.", "r²SCAN+rVV10 puts Cu's and Ag's filled d levels too high, so such a compound's gap is typically 0.6 to 1.1 eV too narrow, and can close."], "structure": {"cell": {"a": 4.044, "b": 13.426, "c": 11.54}, "sites": [["Ca", "4c", 0, 0.2093, 0.25], ["La", "4a", 0, 0, 0], ["Cu", "4c", 0, 0.519, 0.25], ["Te", "4c", 0, 0.8939, 0.25], ["S", "8f", 0, 0.3719, 0.5949]], "relaxed_in": "r²SCAN+rVV10", "starting_structure": "a calculated one from the Open Quantum Materials Database"}, "values": {"electron_mass_mₑ": 0.83, "electron_masses_by_direction_mₑ": {"along a": 0.45, "along c": 1.1, "along b": 2.4}, "electron_density_of_states_mass_mₑ": 1.2, "effective_density_of_conduction_states_at_300_K_per_cm3": 3.3e+19, "conduction_bottom_at": "zone-boundary point k = (0, 1, 0)", "distance_to_the_next_conduction_band_eV": 0.25, "hole_mass_mₑ": 0.6, "hole_masses_by_direction_mₑ": {"along a": 0.23, "along c": 2.1, "along b": 4.7}, "hole_density_of_states_mass_mₑ": 1.2, "effective_density_of_valence_states_at_300_K_per_cm3": 3.3e+19, "valence_top_at": "zone-boundary point k = (0, 1, 0)", "distance_to_the_next_valence_band_eV": 0.06}, "ground_state": {"method": "r²SCAN+rVV10", "program": "dft", "energy_above_hull_meV_per_atom": 125, "magnetic_order": "none"}, "run_times": {"this_property": ["r²SCAN+rVV10 single point with band energies, 6 runs (12 atoms, 40 k-points): from 9 s (bands at 40 k-points) to 24 s (bands at 320 k-points) on 16 vCPUs (AMD EPYC), summing to 96 s.", "r²SCAN+rVV10 single point with band energies (12 atoms, 40 k-points, bands at 1 k-point): 7 s on 4 vCPUs (AMD EPYC).", "BoltzTraP2, band interpolation and Boltzmann transport (12 atoms, 5 bands, 393 irreducible k-points): 18 s on 4 vCPUs (AMD EPYC).", "Together these used 27 vCPU-minutes."]}}